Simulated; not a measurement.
{"formula": "YPtAl", "space_group": "Pnma", "property": "surface energy and work function", "of": {"face": "(1 0 0)", "termination": "Y, with Al at 0.83 Å beneath it as cut"}, "method": {"name": "r²SCAN on a slab", "program": "dft", "known_error": "In our r²SCAN tests, work functions were 0.2 eV too low on average and up to 0.7 (37 faces of 16 crystals), and five elements' mean surface energies within 21% of measurement; compounds' are untested."}, "notes": ["The surface stress is rough: in our test on one face of a metal, it went from 0.8 to 1.9 N/m with the mesh and the thickness.", "The cut breaks 17.6 Y–Al (3.17 to 3.25 Å), 11.8 Y–Pt (3.09 Å), 11.8 Y–Y (3.60 to 3.61 Å), 5.9 Al–Al (3.16 Å) and 5.9 Pt–Al (2.59 Å) bonds per nm², for the two new faces together.", "The slab is bare and stoichiometric. A learned potential (PET-OMat) chose its cut and starting positions, from which r²SCAN relaxed it. A reconstruction may have been missed, and no other thickness was tried.", "The values leave out spin–orbit coupling."], "caution": "The crystal's structure or ground state is in some doubt; see the notes after the results.", "values": {"surface_energy_J_per_m2": 1.49, "work_function_eV": 2.77, "tensile_surface_stress_averaged_over_directions_N_per_m": 1.4, "outer_atoms_move_out_from_slab_middle_A": {"Y": -0.21}}, "structure": {"cell": {"a": 6.915, "b": 4.419, "c": 7.701}, "sites": [["Y", "4c", 0.0266, 0.25, 0.1828], ["Pt", "4c", 0.2756, 0.25, 0.8855], ["Al", "4c", 0.1466, 0.25, 0.5653]], "relaxed_in": "r²SCAN", "starting_structure": "a calculated one from the Materials Project", "slab": {"atoms": 24, "thickness_A": 13.8, "surface_cell": {"a": 4.42, "b": 7.7, "gamma": 90.0}}}, "ground_state": {"method": "r²SCAN", "program": "dft", "energy_above_hull_meV_per_atom": 0, "magnetic_order": "none"}, "notes_on_the_results": {"notes": ["The remaining notes are on the crystal's structure and ground state.", "Learned potentials relaxed some other structures of this formula and put them higher, and DFT didn't calculate them, so one may still be lower."]}, "run_times": {"this_property": ["The learned potential PET-OMat, first guess at the structure, which DFT may not use (12 atoms): 12 s on 4 vCPUs (AMD EPYC).", "The learned potential PET-OMat, screening and relaxations of candidate slabs, 3 runs (at most 112 atoms): from 37 s (1 face) to 4.0 min (13 faces) on 16 vCPUs, summing to 5.5 min.", "r²SCAN relaxation in a fixed cell, 3 runs (24 atoms, cell with vacuum): from 19 s (45 k-points, 4 steps) to 36 s (54 k-points, 5 steps) on 16 vCPUs (AMD EPYC), summing to 81 s.", "r²SCAN single point, 6 runs: from 16 s (12 atoms, 1,040 k-points) to 45 s (24 atoms, 104 k-points, cell with vacuum) on 16 vCPUs (AMD EPYC), summing to 2.6 min.", "Together these used 2.5 vCPU-hours.", "These runs were for 3 cuts of its faces together."]}}